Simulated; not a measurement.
{"formula": "CeO2", "space_group": "Fm-3m", "property": "phonon-limited carrier mobility", "of": {"carriers": "electrons"}, "method": {"name": "Iterated Boltzmann equation with all phonons and electron–phonon matrix elements in PBEsol at the structure given, dipoles and quadrupoles included, on bands that our own script fitted to HSE06's, with spin–orbit coupling in the bands but not in the permittivities", "program": "ABINIT 10.8.3, and our DFT code for HSE06's bands"}, "notes": ["The remaining notes are on the crystal's structure and ground state.", "The gap in r²SCAN is typically 20 to 30% too narrow, by our tests."], "caution": "Some of these results are doubtful; see the notes after them.", "structure": {"cell": {"a": 5.438}, "sites": [["Ce", "4a", 0, 0, 0], ["O", "8c", 0.25, 0.25, 0.25]], "relaxed_in": "r²SCAN", "starting_structure": "a measured one from the Crystallography Open Database"}, "values": {"drift_mobility_300K_cm2_per_V_s": 2.4, "weighted_mobility_300K_cm2_per_V_s": 170, "diffusion_coefficient_300K_cm2_per_s": 0.062, "momentum_relaxation_time_300K_fs": 8.2, "acoustic_branches_share_of_resistance_to_nearest_5_percent": 0, "conductivity_mass_300K_in_electron_masses": 6.0, "density_of_states_mass_of_all_valleys_300K_in_electron_masses": 17, "effective_density_of_states_300K_1e19_per_cm3": 170, "modelled_seebeck_coefficient_at_1e18_per_cm3_300K_microvolt_per_K": -820, "modelled_highest_power_factor_300K_microwatt_per_cm_K2": 21, "electronic_permittivity": 5.9, "static_permittivity": 28.2, "highest_phonon_energy_meV": 71}, "measured": ["The measured static permittivity is 23, at about 94% of the theoretical density, at room temperature, by microwave dielectric resonance, on a polycrystal (Santha et al., Journal of the American Ceramic Society, 2004).", "The measured electronic permittivity is 5.31, by optical transmission and reflection, on a quasi-single crystal (quoted by Zhang et al., Chemistry of Materials, 2022).", "A static permittivity can change greatly with temperature where a phonon is soft."], "ground_state": {"method": "r²SCAN", "program": "our DFT code", "energy_above_hull_meV_per_atom": 0, "magnetic_order": "none"}, "notes_on_the_results": {"notes": ["At their thermal speed the carriers would travel less than 0.5 nm between collisions, so transport in bands, which the calculation assumes, doesn't hold.", "Of the electrons, 64% lie in four valleys at L, 31% in six valleys at W (71 meV further from the gap) and 5% in three valleys at X (82 meV further from the gap). HSE06 can misplace one valley against another by 0.1 eV, which could change the mobility severalfold.", "The permittivities are PBEsol's, with its gap widened by 1.53 eV, as much as HSE06 widens it between PBEsol's edges. 1/ε∞ − 1/ε₀, together with the polar phonons' energy, sets how strongly those of long wavelength scatter. At shorter wavelengths the scattering keeps more of PBEsol's own screening.", "The Seebeck coefficient and the power factor are from a model with these carriers alone, in which the conductivity is a power of the energy, fitted to the Boltzmann equation's solution. The power factor is the highest within the doping that the model covers, at about 2 × 10²¹ per cm³. The model leaves out scattering by dopants, screening by their carriers, and phonon drag. In our tests on 19 samples of seven crystals, within the doping that it covers, it gave 0.3 to 1.4 times the measured Seebeck coefficients, and typically 0.8 times. It gave 1.2 to 6 times four measured power factors. Whether a crystal with so wide a gap can be doped that far isn't calculated. With a third as many wavevectors the power factor is 24% higher.", "With PBEsol's own bands (conductivity mass 10 mₑ) and electronic permittivity (7.4), the mobility would be about 0.71 times as high. With a third as many wavevectors for the carriers, the mobility is 4% higher.", "The electrons are so heavy that they may be trapped as polarons and hop. Their mobility would then be far lower than this.", "So large a static permittivity rests on soft harmonic phonons, in a functional that didn't relax the structure, and may be far off. Seven such crystals got 0.5 to 4.7 times their measured values, and typically 1.2 times.", "The power factor's model takes all the valleys as one band. Where some lie a little further from the gap, as here, that can leave it too low, by as much as half."], "on_the_method": {"known_error": "It leaves out defects, dopants, polarons and two-phonon scattering, and our tests, in which ten mobilities came out 0.7 to 3.2 times those measured, had no carriers as slow as these."}}, "run_times": {"this_property": ["ABINIT, PBEsol search for band valleys with its ground state (3 atoms, bands with spin–orbit coupling): 9.8 min on 32 vCPUs (AMD EPYC).", "ABINIT, PBEsol DFPT electron–phonon coupling with its ground state and iterative Boltzmann mobilities (3 atoms, 4×4×4 q-mesh, k-meshes up to 16×16×16 near the band edge, bands with spin–orbit coupling): 37 min on 60 vCPUs (Intel Xeon)."]}}